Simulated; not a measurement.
{"formula": "Cu2ScSe3", "space_group": "C2/m", "property": "orbital make-up of the electronic states", "method": {"name": "r²SCAN, with Löwdin's projections of the states", "program": "our DFT code", "known_error": "In our tests on 61 crystals, our DFT code and VASP agreed within 0.05 eV on a centre and 1 point on a share nine times in ten, but another choice of orbitals often changes a share by 10 to 60% of itself, and typically moves a centre by 0.1 eV, or by 0.3 for an early metal's d and 0.7 for a metal's p."}, "notes": ["Our DFT code projects the states on free atoms' orbitals, made orthogonal by Löwdin's method, and our own script averages over energy, so counts and shares are approximate.", "A shell's centre is the mean energy of the middle 80% of its filled states, over all its element's atoms, and its marks are the means around their 10% and 90% points. Its count includes its share of the bonds, so a formally empty shell has one too.", "Energies are from the Fermi level, and states are counted down to −12 eV, or −17 for Sc 3d and Se 4p. A shell may have gaps between its marks, so its centre is a mean and needn't be a level. Weight in a distant band can pull a mark far out, and the centre too.", "Densities of states are of both spins, and are converged to about 5%, except beside narrow peaks and in dips. Those at the Fermi level are averaged over about 0.1 eV, so beside a steep edge they take in its tail.", "The rest of the states lies in shells that aren't named, such as most elements' outer s, or in no orbital, as between the atoms. Most metals' empty p shells aren't projected on, so their neighbours' counts and shares take in part of that weight.", "The d shell of Sc is wide enough to take in part of the neighbours' states, so its weight in the filled states and at the Fermi level can be too high.", "These states are calculated without spin–orbit coupling, which would split Se 4p."], "structure": {"cell": {"a": 19.442, "b": 3.809, "c": 6.838, "beta": 96.58}, "sites": [["Cu", "4i", 0.0437, 0, 0.1684], ["Cu", "4i", 0.2918, 0, 0.5698], ["Sc", "4i", 0.3468, 0, 0.9661], ["Se", "4i", 0.0818, 0, 0.8412], ["Se", "4i", 0.2464, 0, 0.2267], ["Se", "4i", 0.4141, 0, 0.6439]], "relaxed_in": "r²SCAN", "starting_structure": "a calculated one from the Alexandria database"}, "values": {"filled_shells": {"Cu 3d": {"electrons_per_atom": 9.7, "centre_eV": -2.34, "lower_mark_eV": -3.7, "upper_mark_eV": -0.9}, "Sc 3d": {"electrons_per_atom": 1.7, "centre_eV": null, "lower_mark_eV": null, "upper_mark_eV": -0.5}, "Se 4p": {"electrons_per_atom": 4.7, "centre_eV": -2.89, "lower_mark_eV": -4.9, "upper_mark_eV": -0.6}}, "states_at_the_fermi_level_per_eV_per_atom": 0.5, "mean_states_per_eV_per_atom_in_ranges_from_the_fermi_level": {"−1.5 to 0 eV": 0.96, "−0.3 to 0 eV": 0.68, "0 to 0.3 eV": 0.42, "0 to 1.5 eV": 0.11}, "shares_at_the_fermi_level_percent": {"Se 4p": 58, "Cu 3d": 31, "Sc 3d": 7, "the rest": 4}, "states_at_the_fermi_level_per_eV_per_atom_of_its_element": {"Cu 3d": 0.46, "Sc 3d": 0.21, "Se 4p": 0.58}}, "ground_state": {"method": "r²SCAN", "program": "our DFT code", "energy_above_hull_meV_per_atom": 48, "magnetic_order": "none"}, "notes_on_the_results": {"notes": ["Part of Sc 3d lies far down, among the s bands, which pull its lower mark down to −8.4 eV, and can pull its centre too, which comes out at −2.48 eV, so neither is given as a value.", "Within 1.5 eV of the Fermi level the density of states, per eV and atom and averaged over about 0.1 eV, is highest (1.36) at −1.30 eV. Unaveraged, it is under 0.002, as in a gap or a very light band, from about +0.68 to +1.58 eV."]}, "run_times": {"this_property": ["Our DFT code, r²SCAN single point with density of states (12 atoms, 600 k-points, 3,240-point k-mesh for the density of states): 1.7 min on 16 vCPUs (AMD EPYC)."]}}